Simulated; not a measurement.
{"formula": "AgAlTeSe", "space_group": "I2_12_12_1", "property": "point defect", "of": {"defect": "Al vacancy"}, "method": {"name": "HSE06 supercell at one k-point, with the atoms held where r²SCAN+rVV10 left them after a search in PBEsol, and corrected for its size", "program": "VASP 6.6.1, with our DFT code for the band gap and the permittivities, and pydefect 0.10.1 for the correction"}, "notes": ["Charges from +3 to −3 were calculated, in a supercell of 48 atoms whose images lie 11.4 Å apart. There, at one mean-value k-point, away from Γ, VASP relaxed 44 defect structures with PBEsol, and then, with r²SCAN+rVV10, the best at each charge that the defect held. A relaxation stops, often at its first step in the second functional, once it is predicted to gain under 4 meV more in the first or 8 meV in the second, and that gain is counted. One that runs out of steps may have up to 50 meV left. The size correction (after Kumagai and Oba) uses a static permittivity of 8.8 to 9.2 by axis.", "The remaining notes are on the crystal's structure and ground state.", "r²SCAN+rVV10 puts Cu's and Ag's filled d levels too high, so such a compound's gap is typically 0.6 to 1.1 eV too narrow, and can close.", "With spin–orbit coupling a gap in r²SCAN+rVV10 is usually too narrow, so it needn't be nearer the real one than the gap without."], "caution": "Some of these results are doubtful; see the notes after them.", "values": {"host_band_gap_eV": 2.07, "stable_charges": null, "transition_levels": [{"charges": "+3/0", "above_valence_band_eV": null, "below_conduction_band_eV": null}, {"charges": "0/-1", "above_valence_band_eV": 0.45, "below_conduction_band_eV": 1.61}, {"charges": "-1/-2", "above_valence_band_eV": 1.27, "below_conduction_band_eV": 0.8}, {"charges": "-2/-3", "above_valence_band_eV": 1.64, "below_conduction_band_eV": 0.43}]}, "structure": {"cell": {"a": 6.078, "b": 6.281, "c": 11.382}, "sites": [["Ag", "4c", 0, 0.25, 0.1107], ["Al", "4c", 0, 0.25, 0.6164], ["Te", "4a", 0.7328, 0, 0.25], ["Se", "4b", 0.25, 0.9593, 0]], "relaxed_in": "r²SCAN+rVV10", "starting_structure": "a calculated one, made by putting other elements into a structure from the Materials Project or the Crystallography Open Database and relaxing it with the learned potential PET-OMat"}, "ground_state": {"method": "r²SCAN+rVV10", "program": "our DFT code", "energy_above_hull_meV_per_atom": 27, "magnetic_order": "none"}, "notes_on_the_results": {"notes": ["VASP then ran HSE06 on seven of the defect's structures and on the perfect cell, with the atoms held. Those are the states that were stable in r²SCAN or might become so, and the hybrid hasn't tested any other charge. The valence-band top is the perfect cell's highest level, moved by r²SCAN's step from its k-point to the true top, and the gap of 2.1 eV is HSE06's by our DFT code. These values leave out spin–orbit coupling, which narrows the ground state's gap by 0.14 eV.", "The study in r²SCAN has these doubts. The closed shell at a charge of +1 came out unstable beside a stable open one, from whose structure it wasn't started. So a lower form or spin of it may have been missed, and its energy and levels aren't settled. The hybrid ran only on its structures, so a level beside a charge of +1 isn't settled here either.", "As the Fermi level rises through the gap, the defect's charge seems to go from +3 to 0, then −1, then −2, then −3. (+3/0) isn't settled, and came out 0.15 eV above the valence-band top and 1.92 eV below the conduction-band bottom. It takes more than one electron at once (negative U), and there the charge +2 lies 0.21 eV higher and +1 lies 0.09 eV higher. (0/−1) lies 0.45 eV above the valence-band top and 1.61 eV below the conduction-band bottom. (−1/−2) lies 1.27 eV above the valence-band top and 0.80 eV below the conduction-band bottom. (−2/−3) lies 1.64 eV above the valence-band top and 0.43 eV below the conduction-band bottom.", "Counting from the valence-band top, the study from r²SCAN+rVV10's energies, in the same gap, has (+3/0) at 0.02 eV; (0/−1) at 0.74 eV; (−1/−2) at 1.16 eV; (−2/−3) at 1.73 eV. Not all of that study's levels are settled.", "At a charge of −3, its 2 nearest Se (at first 2.41 Å away) move about 0.1 Å inwards, and its 2 nearest Te (at first 2.60 Å away) move about 0.25 Å inwards. At a charge of −2, with one unpaired electron and 66% of the atoms' spin on two Te, its 2 nearest Se (at first 2.41 Å away) move about 0.1 Å inwards, and its 2 nearest Te (at first 2.60 Å away) move about 0.3 Å inwards. At a charge of −1, its 2 nearest Se (at first 2.41 Å away) move about 0.1 Å inwards, and its 2 nearest Te (at first 2.60 Å away) move by 0.3 to 0.6 Å inwards, and two Te have formed a bond of 2.91 Å. At a charge of 0, with one unpaired electron and 39% of the atoms' spin on two Se, its 2 nearest Se (at first 2.41 Å away) move about 0.1 Å inwards, and its 2 nearest Te (at first 2.60 Å away) move about 0.45 Å inwards, and two Te have formed a bond of 2.99 Å. At a charge of +3, one Te atom nearby moves 2.3 Å, into the empty site, and then has 2 Se at 2.61 Å and 1 Te at 2.81 Å.", "At a charge of +3, +2 and +1 at least one starting structure didn't settle, or rearranged the whole cell, and is left out. At a charge of −1 or above, the vacancy's holes can bond the anions around it in many ways. So further starting structures brought those anions together, or moved one towards the empty site. The most promising new structures, if any, were also relaxed in r²SCAN+rVV10, and count where it finds them clearly lower. A still lower one isn't ruled out. That near the valence-band top, and at so high a charge, (+3/0) may not lie in the gap at all, given the error of the correction for the cell's size.", "At a charge of +3 it has in effect become Te on Al's site beside a vacancy of Te. No barrier to that change was calculated, so a plain vacancy may persist, with other levels. Only the nearest neighbours are listed, so longer bonds may be left out."], "on_the_method": {"known_error": "This sort of defect wasn't checked systematically, but donors' levels deeper than 0.1 eV were 0.3 eV from measured ones on average, and anion vacancies' 0.5 eV."}}, "run_times": {"this_property": ["Our DFT code, r²SCAN single point, 2 runs (8 atoms): 12 s (48 k-points) and 19 s (180 k-points) on 4 vCPUs (AMD EPYC).", "Our DFT code, r²SCAN single point with band energies, 2 runs (8 atoms, 48 k-points): 9 s (bands at 4 k-points) and 21 s (bands at 76 k-points) on 4 vCPUs (AMD EPYC).", "Our DFT code, HSE06 single point with band energies (8 atoms, 48 k-points, bands at 2 k-points): 57 s on 16 vCPUs (AMD EPYC).", "Our DFT code, r²SCAN single point with band energies (8 atoms, 5×5×5 k-mesh, bands at 4 k-points): 12 s on 4 vCPUs (AMD EPYC).", "Our DFT code, r²SCAN DFPT Γ-point phonons, permittivity and Born charges with their ground state (8 atoms, 72 k-points, 6×6×6 k-mesh for the density and further k-points of its own for the field's response): 56 s on 16 vCPUs (AMD EPYC).", "pydefect, finite-size charge corrections, 57 runs: 2 to 3 s each on 4 vCPUs (Intel Xeon), summing to 2.3 min.", "Its runs, timed or not, include those on the perfect crystal, and the semilocal search for the defect's structures."]}}